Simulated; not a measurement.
{"formula": "Pd8Au2Te", "space_group": "C2/m", "property": "Bader charges", "method": {"name": "r²SCAN, with Bader's analysis of the density", "program": "our DFT code", "known_error": "In our tests on over 100 crystals, our DFT code's and VASP's mean charges of an element differed by 0.01 e in the median, and by about 0.3 e at most, in perchlorates, where our DFT code's match a calculation with all the electrons."}, "notes": ["A Bader charge is not an oxidation state: in a salt it's usually smaller, and in an alloy it also counts how the atoms share the space.", "Our own script averages the atoms' charges, and gives any maximum of the density on a bond between two like atoms of a non-metal or metalloid to those atoms.", "Electrons between the atoms, as in an electride, count as an atom's unless the density has a maximum there.", "The values leave out spin–orbit coupling."], "values": {"mean_charges_e": {"Pd": -0.02, "Au": -0.14, "Te": 0.45}, "mean_basin_volumes_Å3": {"Pd": 15.3, "Au": 17.4, "Te": 18.0}}, "structure": {"cell": {"a": 14.291, "b": 4.115, "c": 6.121, "beta": 103.31}, "sites": [["Pd", "4i", 0.0899, 0, 0.4516], ["Pd", "4i", 0.178, 0, 0.9088], ["Pd", "4i", 0.3579, 0, 0.8154], ["Pd", "4i", 0.4579, 0, 0.2704], ["Au", "4i", 0.2753, 0, 0.3596], ["Te", "2a", 0, 0, 0]], "relaxed_in": "r²SCAN", "starting_structure": "a calculated one from the Alexandria database"}, "ground_state": {"method": "r²SCAN", "program": "our DFT code", "energy_above_hull_meV_per_atom": 6, "magnetic_order": "none"}, "run_times": {"this_property": ["Our DFT code, r²SCAN single point with Bader charges (11 atoms, 540 k-points): 20 s on 16 vCPUs (AMD EPYC)."]}}